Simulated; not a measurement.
{"formula": "MgAu2F8", "space_group": "P2_1/c", "property": "point defect", "of": {"defect": "Mg vacancy"}, "method": {"name": "r²SCAN supercell at one k-point, searched from several starting structures in PBEsol, corrected for its size, and set against HSE06's band edges", "program": "VASP 6.6.1, with our DFT code for the band edges and the permittivity, and pydefect 0.10.1 for the correction"}, "notes": ["Charges from +2 to −2 were calculated, in a supercell of 88 atoms whose images lie 11.1 Å apart. There, at one mean-value k-point, away from Γ, VASP relaxed 35 defect structures with PBEsol, and then, with r²SCAN, the best at each charge that the defect held. A relaxation stops, often at its first step in the second functional, once it is predicted to gain under 4 meV more in the first or 8 meV in the second, and that gain is counted. One that runs out of steps may have up to 50 meV left. The size correction (after Kumagai and Oba) uses a static permittivity of 3.8 to 4.9 by axis.", "The band edges are HSE06's, by our DFT code, 4.2 eV apart. Aligned by the mean electrostatic potential, HSE06's valence-band top lies 1.04 eV below r²SCAN's, and its conduction-band bottom 0.67 eV above r²SCAN's, whose gap is 2.47 eV with the supercell's settings. These values leave out spin–orbit coupling, which narrows the ground state's gap by 0.14 eV. Unless it is said below, a deep level stays put while those edges move, so its depth changes by that edge's shift.", "The remaining notes are on the crystal's structure and ground state.", "In our tests on compounds of Rh, Ir, Pd, Pt or Au with oxygen or a halogen, the gap in r²SCAN was typically 30 to 50% narrower than HSE06's, which may itself be too wide.", "With spin–orbit coupling a gap in r²SCAN is usually too narrow, so it needn't be nearer the real one than the gap without."], "caution": "Some of these results are doubtful; see the notes after them.", "structure": {"cell": {"a": 5.494, "b": 5.543, "c": 10.694, "beta": 109.55}, "sites": [["Mg", "2a", 0, 0, 0], ["Au", "4e", 0.3715, 0.206, 0.3363], ["F", "4e", 0.0739, 0.0986, 0.19], ["F", "4e", 0.1671, 0.2109, 0.4553], ["F", "4e", 0.3251, 0.6866, 0.521], ["F", "4e", 0.4287, 0.6974, 0.2788]], "relaxed_in": "r²SCAN", "starting_structure": "a measured one from the Crystallography Open Database"}, "values": {"stable_charges": null, "transition_levels": null, "formation_energy_with_fermi_level_at_valence_band_top_eV": null, "formation_energy_with_fermi_level_in_mid_gap_eV": null}, "ground_state": {"method": "r²SCAN", "program": "our DFT code", "energy_above_hull_meV_per_atom": 0, "magnetic_order": "none"}, "notes_on_the_results": {"notes": ["The defect's levels aren't settled, since at a charge of +2 and 0 a run didn't finish or didn't settle.", "The study goes on without counting those runs of the defect, so none of the numbers below is settled. As the Fermi level rises through the gap, the defect's charge goes from 0 to −1, then −2. (0/−1) isn't settled: at a charge of 0, a state that holds its hole may be missing. (−1/−2) lies 2.78 eV above the valence-band top and 1.40 eV below the conduction-band bottom: its hole traps itself on and around one Au (one with 4 F neighbours). That comes from the closed shell's own orbital, counted from the band edge, which avoids the self-interaction that spreads such a carrier. This level moves with that edge, so HSE06's shift is no part of its depth. It isn't known whether the defect can turn positive.", "At a charge of −2, its 6 nearest F (at first 1.98 to 2.01 Å away) move about 0.3 Å outwards. At a charge of −1 the defect has the trapped hole. 43% of its orbital is on one Au, with 54% in all on two F nearby. The Au's 4 bonds to F, of 1.91 to 1.96 Å, shorten by between 0.02 and 0.09 Å.", "Formation energy, not settled: 1.79 eV with the Fermi level in mid-gap (3.63 eV or less at the valence-band top and −1.70 eV at the conduction-band bottom), under the conditions of growth that favour the defect most, with a chemical potential, counted from the element at 0 K, of −9.70 eV for Mg, in equilibrium with F₂ gas at 1000 K and 1 bar and solid AuF₃ from the Materials Project. Under the conditions that favour it least, it costs 1.39 eV more. Where the energy is below zero, the defect would form until it had moved the Fermi level.", "At a charge of −1 the defect can capture an electron from the conduction-band bottom, which frees 1.40 eV. Its luminescence isn't settled, since its levels aren't, so these numbers are only for information. The atoms then move, by 3.3 amu^½ Å in mass-weighted distance, and give 0.61 eV to phonons, so the emission peaks at 0.79 eV. Of that relaxation, 0.23 eV is the correction for the cell's size, mostly for the ions' polarisation beyond it. The motion and its forces are only those within the cell. By the forces that set off that motion, the phonons' mean energy is 63 meV, and so the Huang–Rhys factor is 9.7. That makes the band 0.46 eV wide at half its height in the cold, and 0.50 eV at 300 K. The two states' parabolas cross 0.26 eV up, which is the classical barrier to capture without light. Any error in HSE06's gap passes into these energies.", "At a charge of +2 and 0 at least one starting structure didn't settle, or rearranged the whole cell, and is left out. At a charge of 0 or above, the vacancy's holes can bond the anions around it in many ways. So further starting structures brought those anions together, or moved one towards the empty site. The most promising new structures, if any, were also relaxed in r²SCAN, and count where it finds them clearly lower. A still lower one isn't ruled out.", "These further numbers aren't settled. A state at a charge of 0 isn't counted, since this method can't put a further, loosely held hole on the same footing as the trapped first one. If it is counted, then by r²SCAN's own states, at +2, +1, 0, −1 and −2, without the trapped one, (0/−1) lies 1.61 eV above the valence-band top.", "The remaining notes are on the crystal's structure and ground state.", "Learned potentials relaxed some other structures of this formula and put them higher, and DFT didn't calculate them, so one may still be lower."], "on_the_method": {"known_error": "This sort of defect wasn't checked systematically, but donors' levels deeper than 0.1 eV were 0.4 eV from measured ones on average, and anion vacancies' 0.6 eV; formation energies were 0.5 eV off for Schottky and Frenkel pairs, nearly all in halides, and a like calculation of neutral oxygen vacancies was 0.8 eV off."}}, "run_times": {"this_property": ["Our DFT code, r²SCAN single point (22 atoms, 36 k-points): 12 s on 4 vCPUs (AMD EPYC).", "Our DFT code, HSE06 single point with band energies (22 atoms, 36 k-points, bands at 4 k-points): 2.1 min on 16 vCPUs (AMD EPYC).", "Our DFT code, r²SCAN single point with band energies (22 atoms, 72 k-points, bands at 4 k-points): 19 s on 4 vCPUs (AMD EPYC).", "Our DFT code, r²SCAN DFPT Γ-point phonons, permittivity and Born charges with their ground state (22 atoms, 48 k-points, further k-points of its own for the field's response): 86 s on 16 vCPUs (AMD EPYC).", "pydefect, finite-size charge corrections, 33 runs: 2 to 3 s each on 4 vCPUs, summing to 79 s.", "Its runs, timed or not, include those on the perfect crystal, and any on an element, but not those behind its hull of competing phases."]}}